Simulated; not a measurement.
{"formula": "BaPd2In4", "space_group": "Pnma", "property": "electric field gradients and quadrupole couplings", "method": {"name": "r²SCAN", "program": "our DFT code", "known_error": "In our tests on 74 crystals, 83 quadrupole couplings of various elements lay typically 10% from the measured ones, and within 25% four times in five, though small ones can be far off."}, "notes": ["The gradients are for atoms at rest. Vzz is the tensor's principal value of largest size. A coupling is the size of eQVzz/h, for the isotope's tabulated quadrupole moment Q (Stone, IAEA, INDC(NDS)-0833, 2021). A site's number counts its element's sites in the structure's order.", "Spin–orbit coupling is left out, which can move the gradients at and beside In. In our tests it moved some heavy elements' by next to nothing, and Bi's in Bi₂Se₃ by over half."], "caution": "Some of these results are doubtful; see the notes after them.", "values": {"sites": {"Ba": {"Vzz_1e21_V_per_m2": 3.12, "asymmetry": 0.13, "isotope": "137Ba", "quadrupole_coupling_size_MHz": 17.8, "highest_NQR_line_MHz": 8.92}, "Pd1": {"Vzz_1e21_V_per_m2": null}, "Pd2": {"Vzz_1e21_V_per_m2": -2.86, "asymmetry": 0.73, "isotope": "105Pd", "quadrupole_coupling_size_MHz": 45.6, "highest_NQR_line_MHz": 12.6}, "In1": {"Vzz_1e21_V_per_m2": 6.88, "asymmetry": 0.92, "Vzz_axis": "along c", "isotope": "115In", "quadrupole_coupling_size_MHz": 128, "highest_NQR_line_MHz": 19.9}, "In2": {"Vzz_1e21_V_per_m2": -8.24, "asymmetry": 0.64, "Vzz_axis": "at 39° to its shortest bond (to Pd)", "isotope": "115In", "quadrupole_coupling_size_MHz": 154, "highest_NQR_line_MHz": 24.8}, "In3": {"Vzz_1e21_V_per_m2": 4.63, "asymmetry": 0.25, "Vzz_axis": "along b", "isotope": "115In", "quadrupole_coupling_size_MHz": 86.4, "highest_NQR_line_MHz": 14.3}, "In4": {"Vzz_1e21_V_per_m2": 9.75, "asymmetry": 0.39, "Vzz_axis": "at 86° to its shortest bond (to Pd)", "isotope": "115In", "quadrupole_coupling_size_MHz": 182, "highest_NQR_line_MHz": 30.0}}}, "structure": {"cell": {"a": 18.951, "b": 4.557, "c": 7.958}, "sites": [["Ba", "4c", 0.1178, 0.25, 0.0223], ["Pd", "4c", 0.2359, 0.25, 0.5464], ["Pd", "4c", 0.4616, 0.25, 0.8493], ["In", "4c", 0.095, 0.25, 0.5016], ["In", "4c", 0.2975, 0.25, 0.2334], ["In", "4c", 0.3111, 0.25, 0.8457], ["In", "4c", 0.4612, 0.25, 0.2268]], "relaxed_in": "r²SCAN", "starting_structure": "a calculated one from the Alexandria database"}, "ground_state": {"method": "r²SCAN", "program": "our DFT code", "energy_above_hull_meV_per_atom": 2, "magnetic_order": "none"}, "notes_on_the_results": {"notes": ["In 10²¹ V/m², Vzz comes out as +0.96 (asymmetry 0.10) at Pd1. That isn't given as a value, since it changes much with the k-points.", "At In1, a coarser mesh of k-points changes the gradient by 6%.", "By Löwdin's projections, In1's p orbital along the axis of Vzz holds 0.64 electrons, and the two across it 0.69 each on average; In2's p orbital along the axis of Vzz holds 0.74 electrons, and the two across it 0.63 each on average; In4's p orbital along the axis of Vzz holds 0.63 electrons, and the two across it 0.70 each on average. These counts move charge from anions to cations, so they compare only between sites with like neighbours, and to about 0.03 electron. In our tests an imbalance of under 0.2 electron followed the gradient poorly.", "The gradient at Pd2 is what is left of large parts that cancel. In our repeats of gradients over 0.3 × 10²¹ V/m² that passed our other checks, our DFT code's and VASP's sizes differed by over a quarter at 3 of 36 sites of Pd and 12 of 55 of Pt.", "At Ba and Pd2, a coarser mesh of k-points may change the gradient by up to a quarter, or by 0.04 × 10²¹ V/m² where it is small.", "Where the asymmetry is near 1, Vzz's sign and axis say little."]}, "run_times": {"this_property": ["Our DFT code, r²SCAN single point with electric field gradients, 2 runs (28 atoms): 42 s (100 k-points) and 80 s (160 k-points) on 16 vCPUs (Intel Xeon).", "Our DFT code, r²SCAN single point (28 atoms, 140 k-points): 80 s on 16 vCPUs (Intel Xeon).", "Together these used 54 vCPU-minutes."]}}